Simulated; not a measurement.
{"formula": "Ag2PbNpBr8", "space_group": "P-1", "property": "magnetic ordering temperature, exchange couplings and magnons", "method": {"name": "r²SCAN+U (U = 1 eV on Np) fit to collinear orders' energies, with a classical Monte Carlo", "program": "The DFT code and UppASD 6.0.2", "known_error": "Our tests had too few crystals with such spins to give its error."}, "notes": ["These values belong to the calculated collinear order, which may well not be the real one, and another order would have others.", "The couplings are from the energies of collinear orders, with the relaxed crystal held. 14 runs were made, in cells of up to 24 atoms. The k-meshes have 24 to 36 points.", "The Curie–Weiss temperature is much rougher than an ordering temperature, and can have the wrong sign where couplings compete.", "With the same couplings, quantum spins S would have mean-field and Curie–Weiss temperatures (S + 1)/S times as large as these classical ones.", "With a U the couplings and magnons may still be too strong. Classical spins order too low, which can hide that in the temperature.", "The remaining notes are on the crystal's structure and ground state.", "The ground state's moments on neptunium are the spins alone, without the orbital moments that spin–orbit coupling brings. The real moments on neptunium, and their order, may be quite different, or they may vanish.", "r²SCAN+U can choose the wrong magnetic order, or give one to a crystal that really has none."], "caution": "Some of these results are doubtful; see the notes after them.", "values": {"curie_temperature_K": null}, "structure": {"cell": {"a": 6.961, "b": 7.084, "c": 8.834, "alpha": 72.17, "beta": 89.56, "gamma": 78.56}, "sites": [["Ag", "2i", 0.4839, 0.3231, 0.1862], ["Pb", "1a", 0, 0, 0], ["Np", "1b", 0, 0, 0.5], ["Br", "2i", 0.0896, 0.2615, 0.2062], ["Br", "2i", 0.1278, 0.2235, 0.6728], ["Br", "2i", 0.3694, 0.7632, 0.5216], ["Br", "2i", 0.405, 0.745, 0.0808]], "relaxed_in": "r²SCAN+U (U = 1 eV on Np)", "starting_structure": "a calculated one from the Alexandria database"}, "ground_state": {"method": "r²SCAN+U", "program": "dft", "energy_above_hull_meV_per_atom": 18, "magnetic_order": "ferromagnetic", "kind_of_order_is_decided_in_this_method": false}, "notes_on_the_results": {"notes": ["Because of the f moments of Np, none of the figures below is given as a value.", "They are fitted to E = −Σ J e·e over pairs of unit vectors, so a positive J favours parallel spins. There are 4 couplings, out to 8.9 Å, which take in those of longer bonds. The fit misses the energies by 0.02 meV per spin, where those energies span 0.35 meV per spin. The spins are Np 3.0 μB, by the orders' net moments. Spin–orbit coupling is left out, and the functional describes the f moments of Np badly, so what follows may be far from the truth. One of the orders lies 0.33 meV per spin below the calculated order.", "The chief couplings in meV, each with the first atom's number of such neighbours: Np–Np −0.13 (2 at 6.96 Å), −0.02 (2 at 7.08 Å), +0.02 (2 at 8.83 Å), −0.04 (2 at 8.89 Å).", "All of one atom's couplings add up to: Np −0.33 meV.", "Cooled in UppASD, the model ends in another collinear order, 0.33 meV per spin below this order. In that state the Np–Np pairs at 6.96 Å that are parallel in this order have a mean cosine of −1.00, and the Np–Np pairs at 8.89 Å that are parallel in this order have a mean cosine of −1.00.", "In a classical Monte Carlo (UppASD) the cooled state orders at 0.69 K, against 1.3 K in mean field. That state isn't the collinear order that was calculated. The Curie–Weiss temperature is −1.3 K for these classical spins.", "The fit has strong couplings of opposite signs at about 8.8 Å. They may stand in for a longer bond that it lacks, in which case its ordering temperature and magnons may be far off.", "The remaining notes are on the crystal's structure and ground state.", "The magnetic order is undecided, since the lowest states are too close to rank with confidence.", "The gap depends on the order: in r²SCAN+U and on the same k-points, another state, with opposed spins and no net moment, has a gap that is 0.05 eV wider."]}, "run_times": {"this_property": ["r²SCAN+U single point, 14 runs (24 atoms, spin-polarised): from 32 s (30 k-points) to 3.6 min (24 k-points) on 16 vCPUs, summing to 27 min.", "UppASD, classical Heisenberg Monte Carlo temperature scan with the model's ground state (1 spin and 4 couplings per cell, supercells of some thousands of spins): 32 s on 16 vCPUs (AMD EPYC).", "Together these used 7.3 vCPU-hours."]}}